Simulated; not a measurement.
{"formula": "Cu6Sn5", "space_group": "C2/c", "property": "the elastic constants, and the bulk, shear and Young's moduli", "method": {"name": "small strains, starting from the crystal as relaxed in revPBE", "program": "our DFT code", "run_in": "revPBE", "as_run": ["Our DFT code strained the relaxed crystal, in revPBE."], "in_general": "The cell is strained slightly along each independent direction, its atoms are relaxed, and the elastic constants are read from the stresses, in the ground state's own method and magnetic order. The moduli are Hill's means for a dense polycrystal at 0 K. They say how a perfect crystal gives at first, and nothing of when it yields or breaks. Our DFT code, VASP or ABINIT gives the forces and stresses, and our own scripts fit the constants to them. Outside our DFT code they also relax the atoms, and they correct VASP's stress for its cutoff."}, "notes": ["Our DFT code strained the relaxed crystal, in revPBE."], "values": {"bulk_modulus_in_GPa": 74, "shear_modulus_in_GPa": 33, "Young's_modulus_in_GPa": 86}, "structure": {"cell": {"a": 11.21, "b": 7.45, "c": 10.032, "beta": 98.72}, "sites": [["Cu", "4a", 0, 0, 0], ["Cu", "4e", 0, 0.1608, 0.25], ["Cu", "8f", 0.1017, 0.4723, 0.2041], ["Cu", "8f", 0.1933, 0.005, 0.8903], ["Sn", "4e", 0, 0.7995, 0.25], ["Sn", "8f", 0.1082, 0.3368, 0.4717], ["Sn", "8f", 0.2134, 0.1551, 0.1425]], "relaxed_in": "revPBE", "starting_structure": "a measured one from the Crystallography Open Database"}, "notes_on_the_results": {"notes": ["Elastic constants in GPa (atoms relaxed under strains of about 2%, x along a and y in the plane of a and b): C₁₁ = 127, C₁₂ = 51.4, C₁₃ = 48.8, C₂₂ = 121, C₂₃ = 52.3, C₃₃ = 116, C₄₄ = 27.6, C₅₅ = 35.5, C₆₆ = 32.3, C₁₅ = −5.9, C₂₅ = 4.6, C₃₅ = −0.1, C₄₆ = −0.5.", "A polycrystal, by Hill's mean: bulk modulus 74.2 GPa, shear modulus 32.8 GPa, Young's modulus 85.8 GPa, Poisson's ratio 0.31."]}, "run_times": {"this_calculation": ["Our DFT code, revPBE relaxation in a fixed cell for the elastic constants, 8 runs (22 atoms, 384 k-points): from 2.0 min (4 steps) to 8.2 min (5 steps) on 16 vCPUs (AMD EPYC), summing to 32 min."]}}